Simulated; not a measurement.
{"material": "amorphous Zr₈₆Bi₉Ti₅ oxide", "nominal_atomic_percent": {"Bi": 3.05, "O": 66.16, "Ti": 1.69, "Zr": 29.1}, "how_its_cells_were_made": "The learned potential PET-MAD-S 1.6 cooled 6 melts of about 100 atoms (starting temperature 3400 to 4100 K) at 78 to 230 K/ps, with its pressure corrected to DFT's, to 45% of their starting temperature, and then to 300 K in a few ps. VASP, in r²SCAN+rVV10 without spin, then relaxed each glass's atoms and volume at 0 K. Springs kept the hot anions from pairing. So fast a quench leaves more disorder than a real glass has, and the composition may really crystallise or unmix.", "cells": 6, "density": {"method": "The volume that VASP's r²SCAN+rVV10 gave after the learned potential's quench.", "known_error": "It was 4% from the measured density (root mean square) in 45 oxide glasses and dense films.", "g_per_cm3": 5.77}, "thermal_conductivity": {"method": "Calculated by the harmonic theory of Allen and Feldman, in r²SCAN+rVV10 without spin, by our plane-wave PAW DFT code. That relaxed each cell's atoms again at its volume, to 0.003 eV/Å, and found its force constants by perturbation theory, at 500 eV and Γ. They were interpolated to 4×4×4 wavevectors, with the long-ranged forces of the Born charges. A mode's diffusivity sums its couplings to the others by the heat flux, and we gave that sum's delta function a Gaussian's standard deviation of 1.1 to 1.2 meV, which is four spacings of the lower half of the modes. The modes have Bose–Einstein statistics, and the structure is frozen at every temperature. Anharmonicity, the long free paths of sound waves, any electrons' heat and a film's interfaces are left out.", "known_error": "It usually reads low, and it failed its check on films. For about 55 bulk oxide glasses at room temperature, it gave a median 0.8 of the measured value, and 0.65 to 1.1 for eight in ten. About a quarter of those were measured as diffusivities, which we multiplied by our own heat capacities. For 19 oxide and nitride films the median was 0.8 too, but that range was 0.5 to 1.6, and it predicted the changes between one laboratory's films no better than assuming none. In–Zn and In–Ga–Zn oxides read 0.45 to 0.75, and no oxide of Hf or Zr could be checked. Other temperatures are nearly unchecked, and the cold values can be much lower still, as Si₃N₄'s was at 100 K.", "numerical_tests": "In tests on three to fourteen oxide cells each, other k-points, a higher cutoff or HSE06 moved the value at 300 K by under 2%. Twice the atoms moved Al₂O₃'s by 2%, and SiO₂'s by −1 ± 8%. VASP's force constants, with our own sum, agreed within 3% in two cells.", "cautions": ["Some of these results are doubtful; see the notes after them."], "at_300_k_w_per_m_k": 0.981, "its_standard_error_over_the_cells": 0.02, "by_cell_at_300_k_w_per_m_k": {"1": 0.979, "2": 1.02, "3": 0.919, "4": 0.958, "5": 0.967, "6": 1.04}, "thermal_diffusivity_at_300_k_mm2_per_s": 0.395, "by_temperature_w_per_m_k": {"100 K": 0.464, "150 K": 0.667, "200 K": 0.811, "250 K": 0.911, "300 K": 0.981, "400 K": 1.07, "500 K": 1.11, "600 K": 1.14}, "notes_on_the_results": {"cautions": ["In cells 2 and 6, the Bragg reflections are near or over our limit for a glass, so there may be some crystalline order.", "In cell 4, some interpolated modes away from Γ are imaginary, and are left out."]}}, "minimum_thermal_conductivity": {"method": "Cahill and Pohl's formula, for comparison, with the speeds of sound from Voigt's averages of VASP's r²SCAN+rVV10 elastic constants. For those a learned potential proposed how the ions follow a strain.", "known_error": "For about 75 oxides and nitrides, the value at 300 K was a median 1.0 times the measured one, and 0.7 to 1.6 for eight in ten. Such cells' Young's moduli average about a fifth under the measured ones, so the speeds are probably a tenth low.", "longitudinal_and_transverse_speeds_km_per_s": [5.59, 2.85], "at_300_k_w_per_m_k": 1.0, "at_high_temperature_w_per_m_k": 1.2}, "thermodynamics": {"method": "Our harmonic sums over the same r²SCAN+rVV10 modes of our DFT code, at constant volume.", "known_error": "They weren't checked against measurements. They leave out anharmonicity, expansion, the glass transition and the configurational entropy.", "heat_capacity_j_per_g_k": {"100 K": 0.169, "150 K": 0.264, "200 K": 0.338, "250 K": 0.392, "300 K": 0.431, "400 K": 0.48, "500 K": 0.506, "600 K": 0.523}, "vibrational_entropy_at_300_k_j_per_k_and_mole_of_atoms": 19.4, "zero_point_energy_mev_per_atom": 67.0}, "vibrations": {"method": "Our sums over the same harmonic r²SCAN+rVV10 modes and Allen–Feldman diffusivities of our DFT code, with the cells pooled. A participation ratio is 1 where all atoms share a mode's energy equally.", "known_error": "They weren't checked against measurements. In four cells of various glasses, VASP's wavenumbers agreed within about 5 cm⁻¹ (root mean square). So small a cell describes the lowest band poorly, and overstates a localised mode's participation ratio.", "columns": ["per cent of the modes", "their mean diffusivity in mm²/s", "per cent of the conductivity at 300 K", "their mean participation ratio at Γ", "per cent of the infrared intensity at Γ, by the Born charges of every cell"], "by_wavenumber_per_cm": {"0 to 50": [1.4, 0.975, 4.6, 0.13, 0.2], "50 to 100": [6.1, 0.548, 10.9, 0.2, 1.0], "100 to 150": [8.5, 0.491, 13.4, 0.32, 2.0], "150 to 200": [9.1, 0.464, 13.2, 0.37, 3.5], "200 to 250": [9.0, 0.416, 11.3, 0.42, 7.3], "250 to 300": [9.0, 0.38, 9.8, 0.45, 11.6], "300 to 350": [8.6, 0.352, 8.2, 0.45, 15.2], "350 to 400": [8.0, 0.331, 6.8, 0.42, 16.2], "400 to 450": [7.9, 0.328, 6.1, 0.4, 12.4], "450 to 500": [7.6, 0.307, 5.1, 0.38, 11.1], "500 to 550": [6.9, 0.282, 3.9, 0.34, 7.8], "550 to 600": [5.3, 0.265, 2.6, 0.3, 4.4], "600 to 650": [3.0, 0.228, 1.1, 0.3, 2.5], "650 to 700": [3.4, 0.282, 1.4, 0.3, 1.6], "700 to 750": [3.4, 0.258, 1.2, 0.24, 1.2], "750 to 800": [2.3, 0.17, 0.5, 0.14, 1.3], "800 to 850": [0.6, 0.122, 0.1, 0.06, 0.5], "850 to 900": [0.1, 0.092, 0.0, 0.03, 0.2]}}, "dielectric_response": {"method": "Perturbation theory in r²SCAN+rVV10 by our DFT code, on a shifted 2×2×2 mesh, with the ions' part from the harmonic modes at Γ. One soft mode can dominate that part in a cell, so these are medians over every cell.", "known_error": "These weren't themselves checked against measurements. In 356 oxide cells both constants were a median 2% above those of a method in VASP, whose static constant erred by about 25% against measured oxides. That one was 1.6 to 1.8 times too high for five of nine films with much La or Zr, and only 0.4 to 0.6 of the four highest measured constants, those of Nb₂O₅, SrTa₂O₆, LaLuO₃ and a bismuth borate.", "electronic_dielectric_constant": 4.83, "static_dielectric_constant": 28.3, "mean_born_charges_e": {"Bi": 4.44, "O": -2.6, "Ti": 4.6, "Zr": 5.22}}, "notes_on_the_results": {"remarks": ["2 of the 6 melts showed Bragg peaks at first, and ended amorphous only when cooled again, faster."]}, "run_times": ["r²SCAN+rVV10 relaxation, perturbation theory with a field and Allen–Feldman sums in our DFT code, 6 runs (98 to 103 atoms): 530 to 666 s each on 16 vCPUs (AMD EPYC)."]}